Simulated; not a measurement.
{"formula": "Sc2NiSi2", "space_group": "C2/m", "property": "Bader charges", "method": {"name": "r²SCAN, with Bader's analysis of the density", "program": "our DFT code", "known_error": "In our tests on over 100 crystals, our DFT code's and VASP's mean charges of an element differed by 0.01 e in the median, and by about 0.3 e at most, in perchlorates, where our DFT code's match a calculation with all the electrons."}, "notes": ["Sites are numbered by element in the order of the structure's list, and are given only where an element's atoms differ by 0.05 e or more.", "A Bader charge is not an oxidation state: in a salt it's usually smaller, and in an alloy it also counts how the atoms share the space.", "Our own script averages the atoms' charges, and gives any maximum of the density on a bond between two like atoms of a non-metal or metalloid to those atoms.", "Electrons between the atoms, as in an electride, count as an atom's unless the density has a maximum there.", "The remaining notes are on the crystal's structure and ground state.", "r²SCAN can give a metal moments that are too large, or that the real one lacks, and can choose the wrong order."], "structure": {"cell": {"a": 9.726, "b": 3.98, "c": 9.439, "beta": 118.14}, "sites": [["Sc", "4i", 0.0023, 0, 0.3266], ["Sc", "4i", 0.1856, 0, 0.1025], ["Ni", "4i", 0.2749, 0, 0.64], ["Si", "4i", 0.3555, 0, 0.4351], ["Si", "4i", 0.4873, 0, 0.122]], "relaxed_in": "r²SCAN", "starting_structure": "a calculated one from the Alexandria database"}, "values": {"mean_charges_e": {"Sc": 1.52, "Ni": -0.87, "Si": -1.08}, "charges_of_unlike_sites_e": {"Sc1": 1.55, "Sc2": 1.49, "Si1": -0.65, "Si2": -1.52}, "mean_basin_volumes_Å3": {"Sc": 11.3, "Ni": 15.8, "Si": 21.1}}, "ground_state": {"method": "r²SCAN", "program": "our DFT code", "energy_above_hull_meV_per_atom": 3, "magnetic_order": "ferromagnetic"}, "run_times": {"this_property": ["Our DFT code, r²SCAN single point with Bader charges (10 atoms, 784 k-points, spin-polarised): 53 s on 16 vCPUs (AMD EPYC)."]}}